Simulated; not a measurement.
{"formula": "Rb2ZrAs2", "space_group": "Ibam", "property": "effective masses", "method": {"name": "r²SCAN+rVV10 without spin–orbit coupling or phonons, as the bare bands' conductivity masses, averaged over each edge's carriers at 300 K", "program": "The DFT code and BoltzTraP2 26.3.1", "known_error": "In our tests against HSE06 with spin–orbit coupling, r²SCAN's mean masses were 8% off for the electrons of 12 semiconductors and 13% off for the holes of nine, which were mostly too light."}, "notes": ["A carrier's mass is the harmonic mean over directions.", "The distance to the next band is the least at one k-point, among the states within 0.1 eV of the edge.", "Coordinates of k are in the reciprocal axes of the conventional cell."], "caution": "The crystal's structure or ground state is in some doubt; see the notes after the results.", "values": {"electron_mass_mₑ": 1.8, "electron_masses_by_direction_mₑ": {"along c": 1.3, "along a": 1.9, "along b": 2.5}, "electron_density_of_states_mass_mₑ": 1.8, "effective_density_of_conduction_states_at_300_K_per_cm3": 6.3e+19, "conduction_bottom_at": "zone-boundary point k = (0, 1, 0)", "distance_to_the_next_conduction_band_eV": 0.01, "hole_mass_mₑ": 0.52, "hole_masses_by_direction_mₑ": {"along c": 0.21, "along b": 1.1, "along a": 7.5}, "hole_density_of_states_mass_mₑ": 1.1, "effective_density_of_valence_states_at_300_K_per_cm3": 3e+19, "valence_top_at": "zone-boundary point k = (0, 1, 0)", "distance_to_the_next_valence_band_eV": 0.59}, "structure": {"cell": {"a": 7.592, "b": 13.847, "c": 6.907}, "sites": [["Rb", "8j", 0.1402, 0.347, 0], ["Zr", "4a", 0, 0, 0.25], ["As", "8j", 0.1854, 0.0986, 0]], "relaxed_in": "r²SCAN+rVV10", "starting_structure": "a calculated one from the Alexandria database"}, "ground_state": {"method": "r²SCAN+rVV10", "program": "dft", "energy_above_hull_meV_per_atom": 8, "magnetic_order": "none"}, "notes_on_the_results": {"notes": ["The remaining notes are on the crystal's structure and ground state.", "At its size, the gap in r²SCAN+rVV10 is typically 20 to 40% too narrow, by our tests, and can be under half the real one."]}, "run_times": {"this_property": ["r²SCAN+rVV10 single point with band energies, 6 runs (10 atoms, 72 k-points): from 7 s (bands at 32 k-points) to 21 s (bands at 320 k-points) on 16 vCPUs, summing to 81 s.", "BoltzTraP2, band interpolation and Boltzmann transport (10 atoms, 4 bands, 521 irreducible k-points): 13 s on 4 vCPUs (AMD EPYC).", "Together these used 22 vCPU-minutes."]}}